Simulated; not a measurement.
{"series": "Guests making the same hops into vacancies of amorphous W₂N, in which only the guest changes", "guest": "Ge", "host": "amorphous W₂N", "what": "One Ge atom on a site of W, hopping into a vacancy of that site's element beside it. A real glass needn't diffuse by vacancies, which can close up, above all when it's warm.", "method": "Plane-wave PAW DFT in our DFT code, in neutral cells at the host's own lattice, with a Gaussian smearing of 0.1 eV and no vibrational terms. r²SCAN relaxed the atoms to about 0.025 eV/Å, and ran climbing-image elastic bands to 0.06, at the one k-point (¼, ¼, ¼) and without the program's default test that a top has only one unstable direction. Its energies are single points with a search for lower electronic states, on a shifted 2×2×2 mesh, with a smooth cutoff centred on 510 eV, and are extrapolated to no smearing. PBEsol and RPBE have the same structures, scaled to the host's volume in that functional, with no relaxation or search of their own, so a very low barrier can come out negative. They start from r²SCAN's state, or for a foreign guest from V to Ni afresh, with a moment on it.", "search": "The learned potential PET-MAD-S 1.6 tried 24 random vacancies, each with up to three of its nearest like atoms. 23 stayed open at both ends of a hop with a barrier, and each took its easiest such hop. r²SCAN ran 12 of them for the host's own atom, and these are among those that it confirmed. So they aren't a fair sample of all its sites, and probably favour that atom over a guest. A guest starts from that atom's band. The potential also relaxed three bowed paths for it, and r²SCAN ran the lowest that went another way, if that was about as low. Other neighbours' hops, and the vacancy's way back round the guest, weren't tried.", "definitions": "The substitution energy is that of exchanging a host atom for the guest, with both elements as reservoirs. It and the binding count from any lower state to which the host relaxed once its atom was put back (host_settled_by_eV). A vacancy's formation energy is against its own element too. The binding is positive where the guest makes the vacancy cheaper to form. The barrier is the path's top over its start. The activation over the host's own atom is the guest's barrier, less that atom's on the same hop and less the binding. An element's reference is its crystal, relaxed in each functional: diamond-type Ge; body-centred cubic W. A rate is (kT/h) exp(−barrier/kT), with that prefactor assumed, for a guest that is already at the start. It ignores the hop back, and so is no rate of diffusion. Neighbours lie within 0.45 Å of the sum of the two covalent radii. Charges and volumes are Bader's, and are null where the program warned of unstable basins at or beside the guest, and for Be, whose charges proved erratic. Moments are Hirshfeld's, and in a host that is otherwise no magnet a small one on the cell alone may be an artefact. atoms_near lists those within 3.6 Å of the guest, by their x, y and z from it in Å. band is at the one k-point, and gives each image's distance of the guest from its start in Å, and its energy in eV. Of the other bands, an unfinished one was usually stopped as too high, so its top is no saddle, and one to no well ends under 0.05 eV below its top. band's_warnings are the program's own codes. estimated_change_at_a_relaxed_volume_eV comes from the pressures and the bulk modulus, and isn't included in any value.", "lab_check": "This sort of host hasn't been checked. In metallic glasses, changes between guests in the main method's mean activation over the host's own atom missed those in measured activation energies of diffusion by 105% of their size.", "known_errors": "Sites differ, and one guest's barriers in one host scatter by a median 60% of their mean. A missed path leaves a barrier too high. Twice as many bowed paths from another seed moved 48 barriers by a mean of 0.000 eV (0.0% of their mean size). Going from the one k-point to the mesh moved 1309 barriers of voids and vacancies by a mean of 0.05 eV (5% of their mean size), and a 3×3×3 mesh then moved 16 voids' barriers by a mean of 0.02 eV (1% of their mean size). VASP's r²SCAN, on the same structures, differed from 23 barriers by a mean of 0.005 eV (0.5% of their mean size). The test of a top's order left 13 voids' barriers unchanged, 12 of them in metallic glasses. Three more, in trial cells of nitrides, gave no comparison, as the repeat found a lower start. No larger cell was tried.", "the_host": {"cells": "3 periodic cells with no surface, chosen from four or five for a low energy and no strong Bragg peak, though so small a cell can be partly ordered or demixed. Learned potentials quenched them from the melt (PET-MAD-S 1.6 at about 300 K/ps), with springs to keep hot anions from pairing. The learned PET-MAD-S 1.6 annealed each briefly and kept whichever of 520 or more local disturbances, swaps of unlike atoms among them, lowered it, and r²SCAN relaxed it to about zero stress. Such a glass can still settle further, and a deposited film can be more porous, less pure or crystalline.", "atoms_in_a_cell": {"N": 36, "W": 72}, "in_r²SCAN_without_spin": {"density_g_cm3": 16.05, "one_cell's_rough_bulk_modulus_GPa": 280, "states_at_the_Fermi_level_per_eV_and_atom": 0.44, "mean_Bader_charges_e": {"N": -1.51, "W": 0.76}}}, "over_the_hops": {"on_W_sites": {"substitution_energy_eV": {"count": 4, "mean": {"r²SCAN": 0.07, "PBEsol": -0.07, "RPBE": 0.11}, "r²SCAN's_range": [-0.6, 0.92], "r²SCAN's_standard_error": 0.32, "methods'_agreement_beyond_0.05_eV": {"on_each_member's_sign": {"agree": 2, "disagree": 1, "too_close_to_tell": 1}, "on_each_pair's_order": {"agree": 6, "disagree": 0}}}, "binding_to_the_vacancy_eV": {"count": 3, "mean": {"r²SCAN": 0.05, "PBEsol": 0.06, "RPBE": 0.09}, "r²SCAN's_range": [-0.51, 0.41], "r²SCAN's_standard_error": 0.29, "methods'_agreement_beyond_0.05_eV": {"on_each_member's_sign": {"agree": 3, "disagree": 0}, "on_each_pair's_order": {"agree": 3, "disagree": 0}}}, "barrier_eV": {"count": 1, "mean": {"r²SCAN": 2.49, "PBEsol": 2.58, "RPBE": 2.36}, "methods'_agreement_beyond_0.05_eV": {"on_each_member's_sign": {"agree": 1, "disagree": 0}}}, "activation_over_the_host's_own_atom_eV": {"count": 1, "mean": {"r²SCAN": -0.67, "PBEsol": -0.7, "RPBE": -0.69}, "methods'_agreement_beyond_0.05_eV": {"on_each_member's_sign": {"agree": 1, "disagree": 0}}}}}, "hops": [{"hop": 1, "cell": 1, "between_sites_of": "W", "no_barrier": "From both sites the guest relaxed to within 1 Å of one place, so it makes no hop between them.", "substitution_energy_eV": {"r²SCAN": -0.6, "PBEsol": -0.77, "RPBE": -0.56}, "binding_to_the_vacancy_eV": {"r²SCAN": -0.51, "PBEsol": -0.51, "RPBE": -0.4}, "barrier_of_the_host's_own_atom_eV": {"r²SCAN": 1.27, "PBEsol": 1.15, "RPBE": 1.23}, "vacancy's_formation_energy_with_no_guest_eV": {"r²SCAN": 0.19, "PBEsol": 0.34, "RPBE": 0.08}, "in_r²SCAN": {"with_no_vacancy": {"distance_from_the_site_Å": 0.6, "neighbours": {"W": {"count": 9, "shortest_Å": 2.48, "mean_Å": 2.71}}, "charge_e": -0.43, "volume_Å³": 14.3, "moment_μB": 0.0}, "at_the_start": {"neighbours": {"W": {"count": 8, "shortest_Å": 2.53, "mean_Å": 2.78}}, "charge_e": -0.25, "volume_Å³": 16.3, "moment_μB": 0.0, "atoms_near": "W 0.59 -1.76 -1.73; N -0.91 -0.45 -2.34; W -0.04 -0.42 2.56; N -0.96 1.36 2.00; W 2.38 0.86 -0.74; W -2.12 1.10 -1.32; W 0.94 2.17 1.50; W 0.25 2.64 -0.97; W 1.20 -2.42 1.16; W 2.72 -0.33 1.65; N -1.97 -1.28 2.42; W 0.66 0.69 -3.30; W -2.84 0.46 2.01; W -1.71 2.95 0.92"}}}, {"hop": 2, "cell": 1, "between_sites_of": "W", "no_barrier": "The guest hardly rests at its start, as its path rises by under 0.05 eV, on the band or in the single points.", "substitution_energy_eV": {"r²SCAN": 0.07, "PBEsol": -0.12, "RPBE": 0.13}, "binding_to_the_vacancy_eV": {"r²SCAN": 0.25, "PBEsol": 0.21, "RPBE": 0.27}, "barrier_of_the_host's_own_atom_eV": {"r²SCAN": 1.78, "PBEsol": 1.6, "RPBE": 1.62}, "vacancy's_formation_energy_with_no_guest_eV": {"r²SCAN": 1.09, "PBEsol": 1.42, "RPBE": 1.06}, "in_r²SCAN": {"with_no_vacancy": {"distance_from_the_site_Å": 0.1, "neighbours": {"W": {"count": 10, "shortest_Å": 2.56, "mean_Å": 2.77}}, "charge_e": -0.45, "volume_Å³": 15.4, "moment_μB": 0.0}, "at_the_start": {"neighbours": {"W": {"count": 10, "shortest_Å": 2.52, "mean_Å": 2.85}}, "charge_e": -0.45, "volume_Å³": 17.1, "moment_μB": 0.0, "atoms_near": "W -1.86 1.38 1.00; W 1.83 -1.23 -1.28; W 2.31 0.17 1.47; W 0.60 -2.42 1.27; W -2.19 -1.47 0.95; W 0.67 1.08 -2.54; W -0.52 -0.36 2.86; W 0.54 2.11 2.04; W 0.04 3.08 -0.46; W -0.50 -2.91 -1.15; N 1.83 2.32 -1.17; W -0.92 -0.93 -3.23"}}}, {"hop": 3, "cell": 2, "between_sites_of": "W", "doubts": ["Some of these results are doubtful; see the notes after them."], "barrier_eV": {"r²SCAN": 2.49, "PBEsol": 2.58, "RPBE": 2.36}, "end_over_start_eV": {"r²SCAN": 2.49, "PBEsol": 2.58, "RPBE": 2.36}, "substitution_energy_eV": {"r²SCAN": 0.92, "PBEsol": 0.8, "RPBE": 0.85}, "binding_to_the_vacancy_eV": {"r²SCAN": 0.41, "PBEsol": 0.48, "RPBE": 0.4}, "activation_over_the_host's_own_atom_eV": {"r²SCAN": -0.67, "PBEsol": -0.7, "RPBE": -0.69}, "barrier_of_the_host's_own_atom_eV": {"r²SCAN": 2.74, "PBEsol": 2.79, "RPBE": 2.66}, "vacancy's_formation_energy_with_no_guest_eV": {"PBEsol": 0.62, "RPBE": 0.01}, "log10_of_the_hop's_rate_per_s": {"100 °C": {"r²SCAN": -20.7, "PBEsol": -22.0, "RPBE": -19.0, "spread": 3.0}, "400 °C": {"r²SCAN": -5.5, "PBEsol": -6.2, "RPBE": -4.5, "spread": 1.7}}, "in_r²SCAN": {"with_no_vacancy": {"distance_from_the_site_Å": 0.5, "neighbours": {"N": {"count": 1, "shortest_Å": 2.35, "mean_Å": 2.35}, "W": {"count": 10, "shortest_Å": 2.62, "mean_Å": 2.87}}, "charge_e": -0.31, "volume_Å³": 16.1, "moment_μB": 0.0}, "at_the_start": {"neighbours": {"N": {"count": 1, "shortest_Å": 2.25, "mean_Å": 2.25}, "W": {"count": 10, "shortest_Å": 2.63, "mean_Å": 2.87}}, "charge_e": -0.32, "volume_Å³": 16.7, "moment_μB": 0.0, "atoms_near": "N -1.09 0.07 -1.97; W -0.47 2.22 1.33; W 2.02 0.84 1.48; W 1.14 -1.95 1.40; W 2.24 -1.04 -1.06; W -1.71 1.79 -1.16; W 1.23 2.37 -0.91; N -0.63 -1.55 2.36; W -0.34 -1.65 -2.49; W -2.68 0.04 1.50; W 0.00 0.15 3.22; W 0.62 0.90 -3.05; N 1.73 -2.95 -0.31; N -3.29 1.34 0.04"}, "at_the_top": {"neighbours": {"N": {"count": 3, "shortest_Å": 2.02, "mean_Å": 2.11}, "W": {"count": 6, "shortest_Å": 2.7, "mean_Å": 2.94}}, "charge_e": 0.88, "volume_Å³": 13.9, "moment_μB": 0.0, "atoms_near": "N -1.89 0.35 0.61; N -0.43 -1.83 0.85; N 0.41 -1.38 -1.73; N 1.74 1.34 -1.48; W -0.16 1.63 2.14; W 0.23 -1.07 2.54; N -1.59 0.92 -2.09; N -0.84 2.74 0.54; W 0.82 2.76 -0.53; W 1.37 -2.65 -0.51; W 2.20 -0.40 -2.12; W -2.55 -1.62 0.90; W -3.16 0.36 -1.04; W 0.13 1.61 -3.00; N 2.06 -0.48 2.71"}, "moving_most_across_the_top": "the guest", "at_the_end": {"neighbours": {"N": {"count": 3, "shortest_Å": 2.02, "mean_Å": 2.11}, "W": {"count": 6, "shortest_Å": 2.7, "mean_Å": 2.94}}, "charge_e": 0.88, "volume_Å³": 13.9, "moment_μB": 0.0}, "jump_Å": 2.86, "neighbours_left_behind": 8, "other_atoms_that_moved_over_1_Å": [], "band": [[0.0, 0.0], [0.3, 0.02], [0.4, 0.21], [0.6, 0.32], [0.6, 0.31], [0.5, 0.22], [0.9, 0.46], [1.6, 1.29], [2.1, 1.91], [2.5, 2.32], [2.9, 2.47]], "band's_warnings": ["barrier_unreliable"], "moved_with_spin": false, "rise_in_the_cell's_pressure_from_start_to_top_GPa": 1.06, "estimated_change_at_a_relaxed_volume_eV": {"barrier": 0.0}}, "notes_on_the_results": {"doubts": ["The end lies under 0.05 eV below the top, on the band or in the single points, so the guest may fall straight back."]}}, {"hop": 4, "cell": 3, "between_sites_of": "W", "no_barrier": "From both sites the guest relaxed to within 1 Å of one place, so it makes no hop between them.", "no_binding": "The guest's places with and without the vacancy are 1.1 Å apart, so the difference between two sites might count as binding.", "substitution_energy_eV": {"r²SCAN": -0.13, "PBEsol": -0.2, "RPBE": 0.02}, "barrier_of_the_host's_own_atom_eV": {"r²SCAN": 0.93, "PBEsol": 0.78, "RPBE": 0.89}, "vacancy's_formation_energy_with_no_guest_eV": {"PBEsol": 1.9, "RPBE": 1.42}, "in_r²SCAN": {"with_no_vacancy": {"distance_from_the_site_Å": 0.2, "neighbours": {"W": {"count": 11, "shortest_Å": 2.65, "mean_Å": 2.85}}, "charge_e": -0.52, "volume_Å³": 16.5, "moment_μB": 0.0}, "at_the_start": {"neighbours": {"W": {"count": 8, "shortest_Å": 2.53, "mean_Å": 2.73}}, "charge_e": -0.5, "volume_Å³": 17.6, "moment_μB": 0.0, "atoms_near": "W -0.48 -2.49 -0.08; W 1.71 2.03 0.21; W -1.13 1.78 1.67; W 0.48 1.44 -2.23; W -0.73 -1.00 -2.41; W -1.66 -0.93 1.95; W 1.89 -1.65 1.26; W 2.87 -0.10 -1.02; N 0.22 3.01 -0.93; N -2.46 2.12 -0.53"}}}], "run_times": ["r²SCAN relaxations and elastic bands in our DFT code, for a hop into a vacancy, 4 runs (107 atoms): 28 to 108 s each on one H200.", "searches for lower electronic states, and single points in r²SCAN, PBEsol and RPBE, in our DFT code, 7 runs (107 to 108 atoms): 32 to 92 s each on one H200.", "a search for paths on the learned potential PET-MAD-S 1.6, 4 runs (107 atoms): 38 to 540 s each on 4 vCPUs (AMD EPYC).", "r²SCAN relaxations and elastic bands in our DFT code, for a hop into a vacancy, 4 runs (107 atoms): 211 to 711 s each on 16 vCPUs (AMD EPYC, Intel Xeon).", "searches for lower electronic states, and single points in r²SCAN, PBEsol and RPBE, in our DFT code, 8 runs (107 to 108 atoms): 1,036 to 6,000 s each on 16 vCPUs (AMD EPYC 9755, Intel Xeon, Intel Xeon 6975P-C).", "r²SCAN relaxations in our DFT code, of a guest on the host's site, 4 runs (108 atoms): 152 to 257 s each on 8 vCPUs (AMD EPYC, Intel Xeon).", "r²SCAN relaxation of an element's crystal in our DFT code, 2 runs (1 to 2 atoms): 7 to 9 s each on 8 vCPUs (AMD EPYC).", "PBEsol relaxation of an element's crystal in our DFT code, 2 runs (1 to 2 atoms): 6 to 7 s each on 8 vCPUs (AMD EPYC).", "RPBE relaxation of an element's crystal in our DFT code, 2 runs (1 to 2 atoms): 7 to 8 s each on 8 vCPUs (AMD EPYC)."]}